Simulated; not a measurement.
{"conductor": "TiB2 (AlB2 type)", "boundary": "Σ13 (31-40)[0001] symmetric tilt boundary", "disorientation_deg": 27.8, "series": ["The resistance of grain boundaries in TiB2 (AlB2 type): symmetric tilt about [0001]", "The resistance of grain boundaries in TiB2 (AlB2 type): twins by 180° about the boundary's normal", "The resistance of the Σ13 (31-40)[0001] symmetric tilt boundary in AlB2 type conductors"], "method": "Landauer transmission at zero bias between two semi-infinite perfect crystals, from plane-wave PAW DFT in our DFT code, in r²SCAN, PBEsol and LAK (the meta-GGA of Lebeda, Aschebrock and Kümmel), all on one structure. The junction's potential comes from a slab of 282 atoms, with about 25 Å or more of each crystal, k-points that span 57 Å or more, Fermi–Dirac occupations at 300 K and no search for lower electronic states. Each crystal's potential comes from a bulk run of its own. The plane waves fade out smoothly around 360 eV in r²SCAN, 330 eV in PBEsol and 570 eV in LAK. The conductance per area, G, is averaged over the electrons' energies at 300 K, with the atoms at rest, and is summed over 1,358 inequivalent k-points in r²SCAN, which the program refined. With G₁ and G₂ the perfect crystals' ballistic conductances, the specific resistance is 1/G − (1/G₁ + 1/G₂)/2, a formula that takes the arriving electrons' directions to be randomised. 1 fΩ m² is 10⁻¹⁵ Ω m². In r²SCAN, PBEsol and LAK we left out the program's second self-consistent run, at 300 K and on refined k-points.", "structure_found_by": "The clean boundary is flat, ordered and at 0 K. 679 trials on interatomic potentials, ranked by the learned potential PET-MAD, proposed its forms, at the crystal's own composition. r²SCAN relaxed the best in a periodic bicrystal, whose boundaries are about 12 Å apart, and this is the lowest that ended soundly, or the simplest that ties with it. It was then set between two perfect crystals at r²SCAN's lattice, which were held at the offset of that bicrystal's grains, and r²SCAN relaxed the 19 Å between them again, in a slab with about 7 Å or more of each.", "tests": "On 15 ordered grain boundaries in 11 conductors, 25 Å of each crystal in the slab changed the resistance by at most 0.5%. Relaxing a region about 10 Å thicker around each of those boundaries changed its resistance by at most 2%. As a second code, SIESTA with TBtrans repeated 200 of our smaller ordered boundaries in PBEsol, on the same structures and by the same formula. Of those, 95 had a guest, and 183 were drawn at random. It gave no result on 2 more. Our DFT code's whole resistance differed from SIESTA's by a median 1.3%, and by at most 20%.", "lab_check": "We found no usable measurement of the resistance of a boundary or fault in such a compound. On elemental metals' clean boundaries this method missed its lab check, as in earlier studies, since real polycrystals resisted up to several times as much.", "results": {"r²SCAN": {"specific_resistance_fOhm_m2": 2.71, "conductance_per_fOhm_m2": 0.1794, "perfect_crystal's_ballistic_conductance_per_fOhm_m2": 0.349, "percent_of_channels_reflected": 48.6, "program's_estimate_of_the_k_sum's_error_in_the_conductance_percent": 0.7}, "PBEsol": {"specific_resistance_fOhm_m2": 2.75, "conductance_per_fOhm_m2": 0.177, "perfect_crystal's_ballistic_conductance_per_fOhm_m2": 0.345, "percent_of_channels_reflected": 48.7, "program's_estimate_of_the_k_sum's_error_in_the_conductance_percent": 0.7}, "LAK": {"specific_resistance_fOhm_m2": 2.75, "conductance_per_fOhm_m2": 0.1813, "perfect_crystal's_ballistic_conductance_per_fOhm_m2": 0.361, "percent_of_channels_reflected": 49.8, "program's_estimate_of_the_k_sum's_error_in_the_conductance_percent": 0.7}}, "range_across_methods_as_percent_of_their_mean": 1.6, "resistivity_that_one_such_boundary_across_a_line_every_10_nm_would_add_uOhm_cm": {"r²SCAN": 27.1, "PBEsol": 27.5, "LAK": 27.5}, "copper_calculated_likewise": {"boundary": "Σ5 (210)[001] symmetric tilt boundary", "specific_resistance_fOhm_m2": {"r²SCAN": 0.142, "PBEsol": 0.14, "LAK": 0.146}, "this_boundary's_over_that": {"r²SCAN": 19, "PBEsol": 20, "LAK": 19}}, "the_boundary": {"about": "In r²SCAN, for the clean boundary in the periodic bicrystal. A bond joins unlike atoms within 2.97 Å. An atom is disturbed if its neighbours lie, as a root mean square, over a tenth of the shortest bond from their places in either grain.", "lattice_constants_A": [3.025, 3.025, 3.222], "energy_J_m2": 2.847, "excess_volume_A3_per_A2": 0.11, "repeat's_area_A2": 35.1, "the_boundary's_plane_is": "a glide plane", "disturbed_atoms_per_nm2": 56.9, "net_bonds_missing_per_nm2": 0.0, "shortest_distances_A": {"bicrystal": {"B–B": 1.67, "B–Ti": 2.2, "Ti–Ti": 2.72}, "bulk": {"B–B": 1.75, "B–Ti": 2.38, "Ti–Ti": 3.02}}}, "its_electrons": {"method": "r²SCAN", "percent_reflected_at_0.15_eV_below_the_Fermi_level_at_it_and_0.15_eV_above": [59, 49, 44], "least_and_most_Bader_charge_e": {"between_the_crystals": {"Ti": [1.37, 1.6], "B": [-0.87, -0.58]}, "in_the_lower_crystal": {"Ti": 1.54, "B": -0.77}}}, "structure": {"repeat_in_the_plane_A": [[3.2222, 0.0, 0.0], [0.0, 10.906, 0.0]], "lower_crystal": {"fills_the_heights_below_A": 3.205, "vectors_A": [[3.2222, 0.0, 0.0], [0.0, 10.906, 0.0], [0.0, -2.9362, 0.7265]], "atoms_A": [["Ti", 1.611, 8.18, 6.232], ["B", 3.222, 6.921, 7.443], ["B", 3.222, 8.599, 7.927]]}, "atoms_between_A": [["Ti", 1.611, 9.021, 3.328], ["B", 0.0, 4.404, 3.564], ["B", 0.0, 10.695, 3.816], ["Ti", 1.611, 6.087, 4.046], ["B", 0.0, 1.464, 4.3], ["B", 0.0, 7.766, 4.535], ["Ti", 1.611, 3.143, 4.774], ["B", 0.0, 9.441, 5.035], ["B", 0.0, 4.823, 5.254], ["Ti", 1.611, 0.206, 5.518], ["B", 0.0, 6.51, 5.735], ["B", 0.0, 1.879, 5.996], ["Ti", 1.611, 8.186, 6.239], ["B", 0.0, 3.555, 6.457], ["B", 0.0, 9.861, 6.745], ["Ti", 1.611, 5.243, 6.932], ["B", 0.0, 0.626, 7.229], ["B", 0.0, 6.935, 7.421], ["Ti", 1.611, 2.302, 7.692], ["B", 0.0, 8.61, 7.961], ["B", 0.0, 3.973, 8.135], ["Ti", 1.611, 10.274, 8.479], ["B", 0.0, 5.652, 8.584], ["B", 0.0, 1.047, 8.933], ["Ti", 1.611, 7.358, 9.104], ["B", 0.0, 2.74, 9.374], ["B", 0.0, 9.023, 9.713], ["Ti", 1.611, 4.387, 9.812], ["B", 0.0, 10.694, 10.192], ["B", 0.0, 6.057, 10.218], ["Ti", 1.611, 1.532, 10.595], ["B", 0.0, 7.725, 10.848], ["B", 0.0, 3.22, 11.062], ["B", 0.0, 4.844, 11.533], ["Ti", 1.611, 6.387, 11.685], ["Ti", 1.611, 9.345, 11.692], ["B", 0.0, 0.275, 11.839], ["B", 0.0, 2.091, 12.284], ["B", 0.0, 7.544, 12.645], ["B", 0.0, 5.728, 13.09], ["Ti", 1.611, 3.892, 13.237], ["Ti", 1.611, 0.934, 13.244], ["B", 0.0, 10.297, 13.396], ["B", 0.0, 8.673, 13.867], ["B", 0.0, 2.272, 14.081], ["Ti", 1.611, 6.985, 14.334], ["B", 0.0, 0.604, 14.71], ["B", 0.0, 5.241, 14.737], ["Ti", 1.611, 9.84, 15.117], ["B", 0.0, 3.57, 15.216], ["B", 0.0, 8.193, 15.555], ["Ti", 1.611, 1.905, 15.825], ["B", 0.0, 6.5, 15.996], ["B", 0.0, 0.199, 16.345], ["Ti", 1.611, 4.821, 16.449], ["B", 0.0, 9.426, 16.794], ["B", 0.0, 3.157, 16.968], ["Ti", 1.611, 7.755, 17.237], ["B", 0.0, 1.482, 17.508], ["B", 0.0, 6.079, 17.7], ["Ti", 1.611, 10.696, 17.997], ["B", 0.0, 4.408, 18.184], ["B", 0.0, 9.008, 18.471], ["Ti", 1.611, 2.733, 18.69], ["B", 0.0, 7.332, 18.933], ["B", 0.0, 1.057, 19.194], ["Ti", 1.611, 5.659, 19.411], ["B", 0.0, 10.276, 19.675], ["B", 0.0, 3.988, 19.894], ["Ti", 1.611, 8.596, 20.155], ["B", 0.0, 2.313, 20.394], ["B", 0.0, 6.917, 20.629], ["Ti", 1.611, 0.634, 20.883], ["B", 0.0, 5.242, 21.113], ["B", 0.0, 9.857, 21.365], ["Ti", 1.611, 3.568, 21.601]], "upper_crystal": {"fills_the_heights_above_A": 21.724, "vectors_A": [[-3.2222, 0.0, 0.0], [0.0, -10.906, 0.0], [0.0, 2.9362, 0.7265]], "atoms_A": [["Ti", 1.611, 2.727, 18.697], ["B", 0.0, 3.985, 19.908], ["B", 0.0, 2.307, 20.392]]}}, "run_times": ["r²SCAN relaxation between two leads, in our DFT code (134 atoms): 68 s on 32 vCPUs (Intel Xeon).", "r²SCAN transmission in our DFT code (282 atoms): 2,897 s on 32 vCPUs (AMD EPYC 9755).", "PBEsol transmission in our DFT code (282 atoms): 3,880 s on 32 vCPUs (Intel Xeon).", "LAK transmission in our DFT code (282 atoms): 4,607 s on 32 vCPUs (AMD EPYC 9755)."]}